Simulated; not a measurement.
{"formula": "ScN", "space_group": "Fm-3m", "property": "band gap's change with temperature", "method": {"name": "the non-adiabatic theory of Allen, Heine and Cardona, with r²SCAN's electrons and harmonic phonons from displaced atoms in a supercell, and a learned potential's thermal expansion", "program": "VASP 6.6.1, with our DFT code for the Born charges, the electronic permittivity and the expansion's effect on the gap; UPET 0.3.1 for the learned potentials; phonopy 4.13.0 to test the phonons; and our own scripts for the force constants, the longest polar waves, Fröhlich's estimate and the expansion", "known_error": "In our tests on tetrahedral group IV, III–V and II–VI semiconductors, 12 slopes near 300 K were typically 12% off measurement, mostly too gentle, and 15 zero-point shifts 40% off (most against the values in Miglio et al., arXiv:2011.12765), mostly too large in size, but other crystals may err far more: in LiH the method missed nearly all of the gap's measured fall from 0 to 300 K."}, "notes": ["Each shift, and each change of the cell, is from the static crystal, whose atoms are at rest. A band edge's shift is positive upward in energy. The edges' wave vectors are the ground state's, and a real or warm crystal may order its valleys otherwise. Excitons, spin–orbit coupling and the phonons' anharmonicity are left out.", "The thermal expansion is by the quasi-harmonic approximation to first order, in the learned potential PET-OMAD, on a structure that the potential relaxed and DFT didn't. Its strains are put on the cell that is given, and DFT gives their effect on the gap.", "Such potentials' expansions are typically 10 to 20% off measurement, and sometimes far more.", "The phonons were calculated in one supercell, of 54 atoms and with one wave vector for its electrons, and interpolated to a mesh of 36×36×36, with a correction for longer polar waves.", "Fröhlich's binding, αħω, is what the field of the polar phonons alone would give a carrier at its band edge, and is only for comparison. Its mass is the square of the mean of √m over directions and over the edge's bands, a polar phonon's energy from the edge.", "The gap at 300 K is the ground state's gap plus the shift, so it has that gap's error."], "caution": "Some of these results are doubtful; see the notes after them.", "values": {"slope_at_300_K_meV_per_K": 0.24, "zero_point_shift_meV": -17, "shift_at_300_K_meV": 24, "change_from_0_to_300_K_meV": 41, "band_gap_at_300_K_in_r²SCAN_eV": 0.35, "by_vibrations_at_a_fixed_lattice": {"slope_at_300_K_meV_per_K": 0.2, "zero_point_shift_meV": -31, "shift_at_300_K_meV": 4}, "by_thermal_expansion": {"slope_at_300_K_meV_per_K": 0.04, "zero_point_shift_meV": 14, "shift_at_300_K_meV": 20}, "valence_edge_at_a_fixed_lattice": {"at": "Γ", "slope_at_300_K_meV_per_K": -0.09, "zero_point_shift_meV": 28, "shift_at_300_K_meV": 10}, "conduction_edge_at_a_fixed_lattice": {"at": "X", "slope_at_300_K_meV_per_K": 0.11, "zero_point_shift_meV": -3, "shift_at_300_K_meV": 13}, "frohlich_coupling": {"hole": 0.6, "electron": 0.5}, "frohlich_binding_meV": {"hole": 50, "electron": 42}, "frohlich_mass_m_e": {"hole": 0.41, "electron": 0.29}, "mean_electronic_permittivity": 10.2, "mean_static_permittivity": 40.2, "mean_polar_phonon_meV": 84, "mean_phonon_meV": 49, "rms_displacement_along_one_axis_pm": {"N": {"0 K": 5.1, "300 K": 6.1}, "Sc": {"0 K": 3.8, "300 K": 5.5}}, "volume_change_in_a_learned_potential_percent": {"0 K": 0.78, "300 K": 1.16}}, "measured": ["The measured band gap is 0.9 ± 0.1 eV, an indirect gap, at room temperature, by tunnelling spectroscopy and optical absorption, on a film, taken here to be of the form with space group Fm-3m (AL-Brithen et al., 2004).", "A measured gap includes the effects of vibrations and of spin–orbit coupling, which usually narrow it, and an optical one is lower again by the exciton's binding. Where the gap is indirect, a value that isn't said to be direct or indirect may be the lowest direct gap.", "Measured: band gap 0.9 eV.", "Measured on ScN (Fm-3m): electronic permittivity 8.3 (film, spectroscopic ellipsometry).", "Measured on ScN (Fm-3m): static permittivity 29.5 (film, spectroscopic ellipsometry)."], "structure": {"cell": {"a": 4.498}, "sites": [["Sc", "4a", 0, 0, 0], ["N", "4b", 0.5, 0.5, 0.5]], "relaxed_in": "r²SCAN", "starting_structure": "a measured one from the Crystallography Open Database"}, "ground_state": {"method": "r²SCAN", "program": "our DFT code", "energy_above_hull_meV_per_atom": 0, "band_gap_eV": 0.33, "magnetic_order": "none"}, "notes_on_the_results": {"notes": ["A second learned potential, PET-MAD, gives its own expansion, likewise of a structure that it relaxed, which moves the gap by +15 meV at 0 K and +23 meV at 300 K, with a slope of +0.046 meV/K.", "Halving that mesh moves the shifts at 0 and 300 K by 6 and 7 meV, and the slope by 0.01 meV/K.", "The gap is narrower than any on which the supercell's one wave vector has been tested, so that may screen the vibrations wrongly.", "In VASP's runs for the vibrations, the gap between the wave vectors of the ground state's edges is 0.31 eV before any shift.", "The gap's slope is positive here, in all or at a fixed lattice, and we haven't shown that this method gets any gap's widening right. Such a slope can hang on soft vibrations, which depend on the functional.", "The remaining notes are on the crystal's structure and ground state.", "In r²SCAN, a gap as narrow as this crystal's is often half the real one, or less."]}, "run_times": {"this_property": ["Our DFT code, r²SCAN single point, 8 runs (2 atoms): from 1 s (10×10×10 k-mesh) to 1 s (12×12×12 k-mesh) on 4 vCPUs (Intel Xeon), summing to 8 s.", "Our DFT code, r²SCAN DFPT permittivity and Born charges with their ground state (2 atoms, 10×10×10 k-mesh, 10×10×10 k-mesh for the field's response in a reduced basis): 16 s on 4 vCPUs (Intel Xeon).", "The learned potential PET-OMAD, relaxation, and quasi-harmonic phonons in supercells (2-atom unit cell): 32 s on 4 vCPUs (AMD EPYC).", "Our DFT code, r²SCAN single point with band energies, 7 runs (2 atoms, 10×10×10 k-mesh, bands at 47 k-points): 1 s each on 4 vCPUs (Intel Xeon), summing to 7 s.", "The learned potential PET-MAD, relaxation, and quasi-harmonic phonons in supercells (2-atom unit cell): 36 s on 4 vCPUs (AMD EPYC)."]}}